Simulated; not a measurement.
{"formula": "C6H4Cl2N2O2", "space_group": "P2_1/c", "property": "electric field gradients and quadrupole couplings", "method": {"name": "r²SCAN+rVV10", "program": "dft", "known_error": "In our tests on 74 crystals, 83 quadrupole couplings of various elements lay typically 10% from the measured ones, and within 25% four times in five, though small ones can be far off."}, "notes": ["The gradients are for atoms at rest. Vzz is the tensor's principal value of largest size. A coupling is the size of eQVzz/h, for the isotope's tabulated quadrupole moment Q (Stone, IAEA, INDC(NDS)-0833, 2021). A site's number counts its element's sites in the structure's order.", "Our tests had no ²H, and no ¹⁴N in a molecule. Where water or a CH₃, NH₃ or NH₄ group turns, a measured coupling is an average, and can be far smaller."], "caution": "Some of these results are doubtful; see the notes after them.", "structure": {"cell": {"a": 7.379, "b": 9.41, "c": 12.332, "beta": 119.47}, "sites": [["C", "4e", 0.1793, 0.1338, 0.4658], ["C", "4e", 0.1855, 0.0511, 0.372], ["C", "4e", 0.2392, 0.0722, 0.5789], ["C", "4e", 0.25, 0.5877, 0.8932], ["C", "4e", 0.3104, 0.5684, 0.103], ["C", "4e", 0.3181, 0.6541, 0.0099], ["H", "4e", 0.2342, 0.1313, 0.6523], ["H", "4e", 0.2555, 0.6478, 0.8202], ["H", "4e", 0.3875, 0.6611, 0.4522], ["H", "4e", 0.438, 0.6616, 0.6066], ["O", "4e", 0.3653, 0.5428, 0.3024], ["O", "4e", 0.4344, 0.7538, 0.7484], ["N", "4e", 0.3733, 0.6213, 0.2236], ["N", "4e", 0.3845, 0.7114, 0.5241], ["Cl", "4e", 0.0981, 0.1916, 0.9393], ["Cl", "4e", 0.1148, 0.1231, 0.2284]], "relaxed_in": "r²SCAN+rVV10", "starting_structure": "a measured one from the Crystallography Open Database"}, "values": {"sites": {"C1": {"Vzz_1e21_V_per_m2": 2.99, "asymmetry": 0.61}, "C2": {"Vzz_1e21_V_per_m2": -3.33, "asymmetry": 0.47}, "C3": {"Vzz_1e21_V_per_m2": 2.86, "asymmetry": 0.38}, "C4": {"Vzz_1e21_V_per_m2": 1.58, "asymmetry": 0.64}, "C5": {"Vzz_1e21_V_per_m2": 2.76, "asymmetry": 0.21}, "C6": {"Vzz_1e21_V_per_m2": 2.78, "asymmetry": 0.71}, "H1": {"Vzz_1e21_V_per_m2": 2.86, "asymmetry": 0.06, "isotope": "2H", "quadrupole_coupling_size_MHz": 0.198, "highest_NQR_line_MHz": 0.151}, "H2": {"Vzz_1e21_V_per_m2": 2.8, "asymmetry": 0.11, "isotope": "2H", "quadrupole_coupling_size_MHz": 0.193, "highest_NQR_line_MHz": 0.151}, "H3": {"Vzz_1e21_V_per_m2": 3.34, "asymmetry": 0.19, "isotope": "2H", "quadrupole_coupling_size_MHz": 0.231, "highest_NQR_line_MHz": 0.184}, "H4": {"Vzz_1e21_V_per_m2": 3.57, "asymmetry": 0.14, "isotope": "2H", "quadrupole_coupling_size_MHz": 0.247, "highest_NQR_line_MHz": 0.194}, "O1": {"Vzz_1e21_V_per_m2": -20.4, "asymmetry": 0.96, "isotope": "17O", "quadrupole_coupling_size_MHz": 12.6, "highest_NQR_line_MHz": 3.36}, "O2": {"Vzz_1e21_V_per_m2": -21.2, "asymmetry": 0.86, "isotope": "17O", "quadrupole_coupling_size_MHz": 13.1, "highest_NQR_line_MHz": 3.54}, "N1": {"Vzz_1e21_V_per_m2": -1.95, "asymmetry": 0.9, "isotope": "14N", "quadrupole_coupling_size_MHz": 0.964, "highest_NQR_line_MHz": 0.939}, "N2": {"Vzz_1e21_V_per_m2": -6.67, "asymmetry": 0.48, "isotope": "14N", "quadrupole_coupling_size_MHz": 3.3, "highest_NQR_line_MHz": 2.87}, "Cl1": {"Vzz_1e21_V_per_m2": 36.6, "asymmetry": 0.11, "Vzz_axis": "towards a neighbouring C", "isotope": "35Cl", "quadrupole_coupling_size_MHz": 72.4, "highest_NQR_line_MHz": 36.3}, "Cl2": {"Vzz_1e21_V_per_m2": 35.8, "asymmetry": 0.18, "Vzz_axis": "towards a neighbouring C", "isotope": "35Cl", "quadrupole_coupling_size_MHz": 70.8, "highest_NQR_line_MHz": 35.6}}}, "ground_state": {"method": "r²SCAN+rVV10", "program": "dft", "energy_above_hull_meV_per_atom": 400, "magnetic_order": "none"}, "notes_on_the_results": {"notes": ["By Löwdin's projections, Cl1's p orbital along the axis of Vzz holds 1.25 electrons, and the two across it 1.94 each on average; Cl2's p orbital along the axis of Vzz holds 1.26 electrons, and the two across it 1.93 each on average. These counts move charge from anions to cations, so they compare only between sites with like neighbours, and to about 0.03 electron. In our tests such counts followed large changes of a gradient, but not always those of about 10%.", "Where the asymmetry is near 1, Vzz's sign and axis say little.", "The remaining notes are on the crystal's structure and ground state.", "In our tests on crystals of molecules, so narrow a gap in r²SCAN+rVV10 was typically 25 to 40% narrower than HSE06's, which may itself be too narrow."]}, "run_times": {"this_property": ["r²SCAN+rVV10 single point with electric field gradients (64 atoms, 60 k-points): 47 s on 16 vCPUs (Intel Xeon).", "r²SCAN+rVV10 single point (64 atoms, 60 k-points): 39 s on 16 vCPUs (Intel Xeon).", "Together these used 23 vCPU-minutes."]}}